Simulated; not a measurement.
{"formula": "Ca2YNbO6", "space_group": "P2_1/c", "property": "band gap", "method": {"name": "HSE06, without phonons or spin–orbit coupling, but for the values that name the coupling", "program": "our DFT code"}, "notes": ["Coordinates of k are in the reciprocal axes of the conventional cell."], "structure": {"cell": {"a": 5.582, "b": 5.817, "c": 9.787, "beta": 124.66}, "sites": [["Ca", "4e", 0.2618, 0.0546, 0.7465], ["Y", "2a", 0, 0, 0], ["Nb", "2d", 0.5, 0, 0.5], ["O", "4e", 0.1531, 0.0489, 0.2666], ["O", "4e", 0.2655, 0.6835, 0.0548], ["O", "4e", 0.3877, 0.2148, 0.0663]], "relaxed_in": "r²SCAN", "starting_structure": "a calculated one from the Materials Project"}, "values": {"band_gap_eV": 5.04, "gap_type": "indirect", "valence_top_at": "zone-boundary point k = (0.5, 0, 0)", "conduction_bottom_at": "Γ", "least_direct_gap_eV": 5.11, "least_direct_gap_at": "Γ", "band_gap_with_spin_orbit_eV": 5.03}, "ground_state": {"method": "r²SCAN", "program": "our DFT code", "energy_above_hull_meV_per_atom": 10, "band_gap_eV": 3.97, "magnetic_order": "none"}, "notes_on_the_results": {"notes": ["The gap with spin–orbit coupling is HSE06's, less the 0.01 eV that the coupling takes from the gap in r²SCAN on this structure.", "The remaining notes are on the crystal's structure and ground state.", "An estimate puts this formula's other structure higher. It rests on a stored DFT result in VASP's r²SCAN, shifted by a fit to the scale of our DFT code's r²SCAN. Only the shift depends on a structure that a learned potential relaxed."], "on_the_method": {"known_error": "In our tests on 35 oxides of early transition metals to which it gave over 4 eV, HSE06's gap was always wider than the measured one, mostly an edge of absorption, by 1.0 eV on average."}}, "run_times": {"this_property": ["Our DFT code, HSE06 single point with band energies (20 atoms, 24 k-points, bands at 5 k-points): 17 s on 16 vCPUs (AMD EPYC).", "Our DFT code, r²SCAN+SOC single point with band energies (20 atoms, 36 k-points, with a search for the band edges over many further k-points): 14 s on 16 vCPUs (AMD EPYC).", "Together these used 8.3 vCPU-minutes.", "Of these, the runs added for a study of the band edges with spin–orbit coupling (methods run: r²SCAN+SOC) used 3.7 vCPU-minutes.", "A calculation may also rest on runs that weren't added for it."]}}